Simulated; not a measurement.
{"capacitor": "A film of wurtzite Al₀.₇₅Sc₀.₂₅N (0001), 8 cation planes thick, at the polar bulk's lattice, between N-ended TaN(111) electrodes", "model": "It's a periodic stack at 0 K, which starts as one domain with abrupt, coherent interfaces, though the search may move their outermost anions. One slab of the electrode joins the film's top to the next image's bottom, which shorts the capacitor. The cell's area is 35.9 Å², each plane has 4 of the film's cations, and the electrodes are strained onto it. The alloy is one ordered arrangement, with the same composition in every layer, and its rarer cations in zigzag chains of neighbours across the film, so its gap can differ from a random alloy's. Unless a change is named, the film starts stoichiometric, in whole bilayers. Polarisation is counted from the flat, layered form's, so it points to the metal-polar face.", "method": "Plane-wave PAW DFT in VASP 6.6.1 at 520 eV, with 4 irreducible k-points, Gaussian smearing of 0.15 eV and no spin. For each face the learned potential PET-MAD proposed structures, from a basin-hopping search of the registry and the outermost atoms' places, at one orientation of the electrode. Where it found several low ones, they were ranked by three DFT steps each, in a film of 6 cation planes whose middle was held as in the bulk. The whole stack's atoms and its third cell vector were then relaxed in r²SCAN+rVV10, with PET-MAD proposing the steps. Every other method is a single point on that structure. A barrier is the distance from the Fermi level to the film's band edge, extrapolated to its outermost cations along the straight line of the electrostatic potential at its middle's atoms, whose slope is the field. In a polar (001) fluorite that line is fitted with a tail from each face, which falls to 31% a plane, so its field is the one that the middle would have without the faces' distortions. r²SCAN+rVV10's edges are those of a crystal that repeats the film's middle, on a Γ-centred mesh and without spin–orbit coupling. Each other method's edges are those, moved by its difference from r²SCAN+rVV10 in the bulk. r²SCAN+rVV10, PBEsol, LDA and RPBE, whose gaps are too small, are each self-consistent in the whole stack, as is TASK, whose gap is wider. The values with HSE06's edges keep r²SCAN+rVV10's potential and Fermi level in the stack. The polarisation is the Berry phase of the crystal that repeats the middle, and the displacement field adds the electrons' response to the film's field, by PBEsol's optical permittivity. A layer's offset is null where it lacks a fifth or more of the bulk's anions. A contact is a pair within 1.2 times the sum of its covalent radii, and isn't a bond where anions lie between two metals.", "known_errors": "These ideal interfaces miss our marks against measured ones, which are rough, oxidised and full of defects. Our 52 barriers with HSE06's edges are a mean of 0.6 eV (28%) off, counting three that we couldn't calculate as wholly wrong, and their changes between electrodes 0.47 eV (94%), with 71% of signs right. In GaN the Fermi level always came out too near the valence band, by up to 1.2 eV. In our own tests, HSE06 in the whole stack differed from its edges alone by a mean of 0.15 eV, and by up to 0.7 (25%). An electrode twice as thick moved two stacks' barriers by up to 0.07 eV (3%), and Quantum ESPRESSO matched VASP's PBEsol barriers to a mean of 0.01 eV (under 1%). The barriers' changes on switching also miss our mark. Eight are a mean of 0.7 eV (130%) from measured ones, which is worse than guessing no change. SrRuO₃'s screening length on BaTiO₃ is 2.1 and 3.4 times two measured ones. An electrode twice as thick moved two stacks' changes by 0.05 eV (14 and 10%). Faces of nearly the same energy can have very different barriers, and the search can miss a lower one. Between HfO₂, Hf₀.₅Zr₀.₅O₂ and ZrO₂ on one electrode, beyond the usual shift between those films, 30% of the barriers differed by over 0.25 eV (14% of their mean), and the worst by 2.5 eV, which can reverse the change on switching. So such a difference may come from the face that was found, and not from the film or electrode.", "the_film's_bulk": {"lattice": "stress-free", "atoms_in_its_cell": 16, "that_cell's_r²SCAN+rVV10_edges_A": [6.427, 6.459, 4.997], "angles_deg": [90.0, 90.0, 120.2], "gaps_eV": {"r²SCAN+rVV10": 4.12, "PBEsol": 3.58, "LDA": 3.53, "RPBE": 3.74, "TASK": 4.78, "HSE06": 5.05}, "the_polar_phase's_r²SCAN+rVV10_polarisation_across_the_film_uC_per_cm2": 117.3, "its_PBEsol_optical_permittivity": 5.38}, "the_electrodes": {"crystal": "rock-salt TaN", "face": "N-ended TaN(111)", "r²SCAN+rVV10_bulk_a_b_c_A": [4.387, 4.387, 4.387], "principal_strains_to_fit_the_film_percent": [4.1, 3.4], "atomic_planes": 7, "atoms_in_its_first_plane": {"N": 4}}, "on_switching": {"about": "The downward state is the upward one inverted. Each polarity has its own lowest interfaces, so these include any change in their bonding or registry, which a real electrode may not follow. The effective screening length is ε₀ times the barrier's change over the displacement field's, and is negative where that bonding outweighs the imperfect screening.", "either_electrode": {"electron_barrier_with_the_polarisation_pointing_away_less_towards_it_eV": {"the_methods_agree_in_sign": "yes"}}}, "polarised_upwards": {"outcome": "It stays polar, with 102% of the bulk's polarisation across its middle.", "between_the_outermost_cation_planes_A": 17.55, "barriers_at_the_bottom_and_top_eV": {"HSE06's edges on r²SCAN+rVV10's line-up": {"for_electrons": [2.08, 2.54], "for_holes": [3.09, 2.63]}, "r²SCAN+rVV10": {"for_electrons": [1.75, 2.21], "for_holes": [2.5, 2.04]}, "PBEsol": {"for_electrons": [1.56, 1.94], "for_holes": [2.15, 1.77]}, "LDA": {"for_electrons": [1.54, 1.92], "for_holes": [2.12, 1.74]}, "RPBE": {"for_electrons": [1.63, 2.02], "for_holes": [2.23, 1.84]}, "TASK": {"for_electrons": [2.01, 2.58], "for_holes": [2.9, 2.32]}, "PBEsol_on_a_finer_k-mesh": {"for_electrons": [1.57, 1.96], "for_holes": [2.14, 1.75]}}, "r²SCAN+rVV10_in_the_middle": {"upward_polarisation_of_its_structure_at_no_field_uC_per_cm2": 119.5, "upward_displacement_field_uC_per_cm2": 120.8, "strain_across_the_film_percent": 0.2}, "r²SCAN+rVV10_cation_planes_from_the_bottom": {"height_A": [0.0, 2.53, 5.05, 7.55, 10.05, 12.55, 15.05, 17.55], "cations'_offset_above_their_layer's_anions_A": [0.53, 0.56, 0.57, 0.56, 0.56, 0.56, 0.55, 0.56], "that_offset_in_the_bulk_A": [0.55, 0.55, 0.55, 0.55, 0.55, 0.55, 0.55, 0.55], "states_at_the_Fermi_level_per_eV_and_cation": [0.0056, 0.00018, 1.9e-05, 2.8e-06, 1e-05, 6.7e-05, 0.00065, 0.0047], "cations'_mean_Bader_charge_e": [2.27, 2.26, 2.26, 2.26, 2.26, 2.26, 2.26, 2.27]}, "r²SCAN+rVV10_interfaces": {"bottom": {"outermost_cations_to_the_electrode's_first_plane_A": 2.85, "that_plane's_buckling_A": 0.14, "outermost_non-metals'_heights_beyond_those_cations_A": {"N": [0.46, 0.47, 0.53, 0.66]}, "contacts_from_the_film_to_the_electrode": [{"pair": "N–Ta", "per_nm2": 16.7, "shortest_and_mean_A": [2.12, 2.38]}, {"pair": "Sc–N", "per_nm2": 2.8, "shortest_and_mean_A": [2.45, 2.45]}, {"pair": "Al–Ta", "per_nm2": 13.9, "shortest_and_mean_A": [2.9, 2.95]}, {"pair": "Sc–Ta", "per_nm2": 11.1, "shortest_and_mean_A": [3.01, 3.69]}], "Bader_charge_of_the_electrode's_nearer_half_e_per_nm2": 2.67, "outermost_non-metals'_mean_Bader_charges_e": {"N": -2.09}, "search": "PET-MAD relaxed 192 structures, and DFT tried 4. In J/m² over the chosen one they had 0.00, 0.23, 0.05, 0.16 in r²SCAN+rVV10, roughly, and 0.00, 0.08, 0.26, 0.31 on PET-MAD."}, "top": {"outermost_cations_to_the_electrode's_first_plane_A": 1.95, "that_plane's_buckling_A": 0.14, "outermost_non-metals'_heights_beyond_those_cations_A": {"N": [-0.59, -0.59, -0.56, -0.51]}, "contacts_from_the_film_to_the_electrode": [{"pair": "Al–N", "per_nm2": 8.4, "shortest_and_mean_A": [1.9, 1.91]}, {"pair": "Sc–N", "per_nm2": 2.8, "shortest_and_mean_A": [2.09, 2.09]}, {"pair": "Al–Ta", "per_nm2": 8.4, "shortest_and_mean_A": [3.38, 3.41]}, {"pair": "Sc–Ta", "per_nm2": 8.4, "shortest_and_mean_A": [3.48, 3.6]}], "Bader_charge_of_the_electrode's_nearer_half_e_per_nm2": -4.73, "outermost_non-metals'_mean_Bader_charges_e": {"N": -2.25}, "search": "Of 192 structures relaxed on PET-MAD, no other was distinct and low enough to try in DFT."}}, "r²SCAN+rVV10_structure": {"formula": "Sc8N48Al24Ta12", "cell_A": [[6.427, 0.0, 0.0], [-3.246, 5.584, 0.0], [-0.314, -1.653, 29.285]], "only_these_atoms_are_printed": "those from 0.7 Å inside the outermost cations' planes to 3.7 Å outside", "atoms_x_y_z_A": "N -1.40 2.59 -2.91; N 1.78 2.65 -2.88; N 0.21 5.43 -2.87; N -3.00 5.46 -2.76; Ta -1.31 4.39 -2.22; Ta 3.44 1.69 -2.12; N 3.34 3.54 -0.66; N 1.82 0.97 -0.53; N -0.16 3.79 -0.47; N 4.59 1.06 -0.46; Sc 6.36 0.04 -0.33; Al 1.56 2.86 -0.12; Al -0.01 5.56 0.22; Al 4.80 2.79 0.23; N 0.06 5.52 16.96; N 1.56 2.93 16.96; N 4.78 2.80 16.99; N 3.06 5.54 17.04; Sc 1.60 0.95 17.51; Al 3.16 3.74 17.55; Al -0.04 3.74 17.56; Al 4.79 0.93 17.58; N 3.16 3.72 19.46; N -0.05 3.71 19.47; N 4.80 0.95 19.49; N 1.53 0.97 19.60; Ta -0.06 1.89 20.41; Ta 1.68 4.57 20.54; Ta 3.15 1.90 20.65; Ta -1.67 4.64 20.67"}}, "notes_on_the_results": {"doubts": ["In this stack, the bottom electrode's plane 2, counted from the film, rearranged, with atoms 0.9 Å (rms) from its crystal's sites."]}, "run_times": ["r²SCAN+rVV10 relaxation of the film's bulk crystal in VASP (16 atoms): 2,029 s on 32 vCPUs (AMD EPYC).", "r²SCAN+rVV10, PBEsol, LDA, RPBE, TASK band edges of the film's bulk crystal in VASP (16 atoms): 119 s on 32 vCPUs (AMD EPYC).", "HSE06 band edges of the film's bulk crystal in VASP (16 atoms): 1,373 s on 32 vCPUs (AMD EPYC).", "r²SCAN+rVV10 Berry phases and PBEsol optical permittivity of the film's bulk crystal in VASP (16 atoms): 1,141 s on 32 vCPUs (AMD EPYC).", "r²SCAN+rVV10 relaxation of an electrode's bulk crystal in VASP (8 atoms): 528 s on 16 vCPUs (AMD EPYC).", "search for an interface's structure with the learned potential PET-MAD, 2 runs (60 atoms): 310 to 357 s each on 32 vCPUs (AMD EPYC).", "first relaxation of a capacitor with the learned potential PET-MAD, 5 runs (76 to 92 atoms): 16 to 21 s each on 8 vCPUs (Intel Xeon).", "r²SCAN+rVV10 relaxation of a capacitor in VASP, with steps from PET-MAD, 5 runs (76 to 92 atoms): 711 to 2,075 s each on 32 vCPUs (AMD EPYC, Intel Xeon).", "r²SCAN+rVV10 single point of a capacitor in VASP, with Bader charges by critic2 (92 atoms): 507 s on 32 vCPUs (AMD EPYC).", "PBEsol, LDA, RPBE single points of a capacitor in VASP (92 atoms): 418 s on 32 vCPUs (Intel Xeon).", "PBEsol single point of a capacitor in VASP (92 atoms): 360 s on 32 vCPUs (Intel Xeon).", "r²SCAN+rVV10 single point of a capacitor with spin in VASP (92 atoms): 1,015 s on 32 vCPUs (AMD EPYC).", "TASK single point of a capacitor in VASP (92 atoms): 467 s on 32 vCPUs (AMD EPYC).", "r²SCAN+rVV10 band edges and Berry phase of a crystal that repeats the film's middle in VASP (16 atoms): 147 s on 32 vCPUs (AMD EPYC)."]}